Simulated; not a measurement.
{"formula": "Nb4FeBi2", "space_group": "I4/mcm", "property": "magnetic ordering temperature, exchange couplings and magnons", "method": {"name": "r²SCAN linear response, with a classical Monte Carlo", "program": "The DFT code and UppASD 6.0.2"}, "notes": ["The spins are turned slightly, with all the electrons free to relax, and the energy is mapped on E = −Σ J e·e over pairs of unit vectors, so a positive J favours parallel spins.", "The Curie–Weiss temperature is much rougher than an ordering temperature, and can have the wrong sign where couplings compete.", "A coupling's neighbours are the number of such pairs that an atom of its first site has, on average.", "The values leave out spin–orbit coupling.", "The remaining notes are on the crystal's structure and ground state.", "r²SCAN puts the magnetic metals Cr, Fe and Co too low in energy beside many of their compounds, so one that has been made can seem unstable, most of all where that element is among its competing phases.", "r²SCAN can give a metal moments that are too large, or that the real one lacks, and can choose the wrong order."], "caution": "Some of these results are doubtful; see the notes after them.", "values": {"neel_temperature_K": 293, "mean_field_temperature_K": 377, "curie_weiss_temperature_K": -11, "model_keeps_the_order": true, "magnon_bandwidth_meV": 109, "fastest_magnon_speed_km_per_s": 29, "slowest_magnon_speed_km_per_s": 21, "mean_spins_with_what_they_induce_μB": {"Fe": 3.0}, "chief_couplings": [{"pair": "Fe–Fe", "distance_Å": 2.45, "neighbours": 2, "spins": "opposed", "J_meV": -21.8}, {"pair": "Fe–Fe", "distance_Å": 4.9, "neighbours": 2, "spins": "parallel", "J_meV": -6.8}, {"pair": "Fe–Fe", "distance_Å": 7.35, "neighbours": 2, "spins": "opposed", "J_meV": -1.0}, {"pair": "Fe–Fe", "distance_Å": 7.98, "neighbours": 8, "spins": "parallel", "J_meV": 7.5}, {"pair": "Fe–Fe", "distance_Å": 9.8, "neighbours": 2, "spins": "parallel", "J_meV": 5.3}, {"pair": "Fe–Fe", "distance_Å": 10.74, "neighbours": 4, "spins": "parallel", "J_meV": -1.0}, {"pair": "Fe–Fe", "distance_Å": 14.7, "neighbours": 2, "spins": "parallel", "J_meV": -1.5}]}, "structure": {"cell": {"a": 10.742, "c": 4.901}, "sites": [["Nb", "16k", 0.0844, 0.1993, 0], ["Fe", "4a", 0, 0, 0.25], ["Bi", "8h", 0.1398, 0.6398, 0]], "relaxed_in": "r²SCAN", "starting_structure": "a calculated one, made by putting other elements into a structure from the Materials Project or the Crystallography Open Database and relaxing it with the learned potential PET-OMat"}, "ground_state": {"method": "r²SCAN", "program": "dft", "energy_above_hull_meV_per_atom": 29, "magnetic_order": "antiferromagnetic"}, "notes_on_the_results": {"notes": ["In this calculation it is a metal.", "All of one atom's couplings add up to: Fe +97.3 meV. In such a sum each counts as positive where it favours this order. The model fades them out between 12 and 24 Å, and each sum is of the faded ones, though the chief couplings are given whole. In the model, parallel spins lie 50 meV per spin above this order, with the structure held.", "In the model this order is stable against every small turn, so no spiral, canting or other order lies lower.", "The magnons are from linear spin-wave theory without anisotropy. The higher magnons would be broadened by the electrons' spin flips.", "The response is on a k-mesh of 360 points, with a smearing of 0.1 eV.", "A metal's distant couplings converge slowly. In our test on 142 metals of up to 16 atoms, by the force theorem, a k-mesh 1.5 times as fine, with the couplings faded out by 36 Å, changed the mean-field temperature by a median 1%. It changed those stiffnesses and magnon speeds that we would give as values by a median 3%, and one in ten by over 14%, and it reversed the order's stability against small turns in 9 of the metals."]}, "run_times": {"this_property": ["r²SCAN single point (14 atoms, 48 k-points, spin-polarised, light settings): 16 s on 4 vCPUs (AMD EPYC).", "r²SCAN single point with exchange couplings (14 atoms, 360 k-points, spin-polarised): 15 min on 16 vCPUs (Intel Xeon).", "UppASD, classical Heisenberg Monte Carlo temperature scan with the model's ground state and spin waves (2 spins and 390 couplings per cell, supercells of some thousands of spins): 4.2 min on 2 vCPUs (Intel Xeon).", "Together these used 4.1 vCPU-hours."]}}